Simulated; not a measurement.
{"formula": "Ca3RhSi3", "space_group": "Cmcm", "property": "relaxed structure and formation energy", "method": {"name": "r²SCAN", "program": "dft", "known_error": "On alloys and other crystals with few anions or none in our tests, it missed measured formation enthalpies by 0.05 eV per atom and volumes by 1.5% on average. Its competing phases and elements may have used any of our builds. Put on one zero, their energies agreed within 0.13 meV per atom in nine of ten, but about one magnetic run in fifty ended in another state."}, "notes": ["A learned potential took the relaxation's first steps, and DFT finished it. No distortion of lower symmetry was looked for, except any that an order of spins or orbitals brings, so the crystal may be unstable against one.", "The hull is built from a list of measured and predicted phases of these elements, in the same method. Most of those were relaxed by a learned potential and then loosely by DFT, which in a few left the potential's cell as it was.", "In our tests the cohesive energies of 22 transition metals missed by 0.4 eV per atom on average, and a compound carries its elements' errors in proportion.", "The states at the Fermi level are averaged over about 0.1 eV.", "A label such as Ca1 counts that element's sites, in the structure's order.", "The formation energy is relative to fcc Ca, fcc Rh and diamond Si.", "Our list of phases has no other structure of this formula, so none was compared."], "values": {"formation_energy_eV_per_atom": -0.67, "energy_above_hull_meV_per_atom": 82, "cohesive_energy_eV_per_atom": 4.34, "band_gap_eV": 0.0, "states_at_fermi_level_per_eV_per_atom": 0.47, "unenhanced_sommerfeld_coefficient_mJ_per_K2_per_mol_of_atoms": 1.11, "density_g_per_cm3": 3.47, "volume_Å3_per_atom": 20.99, "magnetic_order": "none", "dimensions_of_bonding": 3, "is_polar": false, "nearest_neighbours_Å": {"Rh–Si": 2.48, "Si–Si": 2.52, "Ca–Si": 2.99}, "neighbours": {"Ca1": "7 Si (2 at 3.01, 4 at 3.10 and 1 at 3.18 Å), 2 Rh at 3.29 Å and 6 Ca (2 at 3.63 and 4 at 3.64 Å)", "Ca2": "6 Si at 2.99 to 3.09 Å, 3 Rh (1 at 3.21 and 2 at 3.48 Å) and 5 Ca (2 at 3.46, 1 at 3.63 and 2 at 3.64 Å)", "Rh": "4 Si at 2.48 Å and 8 Ca (2 at 3.21, 2 at 3.29 and 4 at 3.48 Å)", "Si1": "2 Si at 2.52 Å (116° apart) and 7 Ca (4 at 2.99, 2 at 3.01 and 1 at 3.18 Å)", "Si2": "2 Rh at 2.48 Å, 2 Si at 2.52 and 2.65 Å and 6 Ca at 3.07 to 3.10 Å"}, "lowest_mixture_of_other_formulas": [{"formula": "CaSi", "space_group": "Cmcm", "share_of_atoms": 0.357, "formation_energy_eV_per_atom": -0.609, "structure_is_from": "the Materials Project"}, {"formula": "CaRh2Si2", "space_group": "I4/mmm", "share_of_atoms": 0.357, "formation_energy_eV_per_atom": -1.046, "structure_is_from": "the Materials Project"}, {"formula": "Ca5Si3", "space_group": "I4/mcm", "share_of_atoms": 0.286, "formation_energy_eV_per_atom": -0.564, "structure_is_from": "the Materials Project"}], "energy_above_that_mixture_meV_per_atom": 82}, "structure": {"cell": {"a": 4.191, "b": 10.669, "c": 13.146}, "sites": [["Ca", "4c", 0, 0.0149, 0.25], ["Ca", "8f", 0, 0.2727, 0.603], ["Rh", "4a", 0, 0, 0], ["Si", "4c", 0, 0.3128, 0.25], ["Si", "8f", 0, 0.439, 0.0876]], "relaxed_in": "r²SCAN", "before_relaxation": {"source": "a calculated one from the Alexandria database", "space_group": "Cmcm", "cell": {"a": 4.199, "b": 10.695, "c": 13.203}, "sites": [["Ca", "4c", 0, 0.015, 0.25], ["Ca", "8f", 0, 0.2738, 0.6031], ["Rh", "4a", 0, 0, 0], ["Si", "4c", 0, 0.3117, 0.25], ["Si", "8f", 0, 0.4382, 0.0885]]}}, "notes_on_the_results": {"notes": ["No lower state came from starting with parallel or opposed spins."]}, "run_times": {"relaxation_and_ground_state": ["The learned potential PET-MAD, first guess at the structure, which DFT may not use (14 atoms): 12 s on 4 vCPUs (AMD EPYC).", "r²SCAN single point, 2 runs (14 atoms): 14 s (180 k-points, light settings) and 18 s (40 k-points, spin-polarised) on 4 vCPUs (AMD EPYC).", "r²SCAN single point, 8 runs: from 8 s (14 atoms, 180 k-points, spin-polarised, light settings) to 28 s (28 atoms, 90 k-points, spin-polarised, light settings) on 16 vCPUs, summing to 2.0 min.", "r²SCAN relaxation (14 atoms, 180 k-points, 6 steps): 13 s on 16 vCPUs (AMD EPYC).", "r²SCAN single point with band energies (14 atoms, 180 k-points, bands at 147 k-points): 17 s on 16 vCPUs (AMD EPYC).", "Together these used 43 vCPU-minutes."]}}